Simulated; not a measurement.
{"material": "amorphous SiO₂/largely crystalline HfO₂ with an oxide layer of 50% Mo and 50% Yb", "family": "dipole layers between amorphous silica and largely crystalline hafnia", "design": {"dopant": "Yb", "codopant": "Mo", "share": 50}, "added_cations_1e14_per_cm2": {"Mo": 3.63, "Yb": 3.63}, "method": "Learned potentials made this structure. NEP89 quenched the two films, and PET-MAD relaxed them, and then, with every mass set to 25 u, melted the middle of the stack at 5000 K, held it at 3200 K for 4.5 ps, cooled it to 1400 K in 9 ps and then to 100 K, and relaxed it. r²SCAN in VASP at 420 eV (PAW, Γ point, dipole correction) then relaxed it for up to 12 steps, towards 0.12 eV/Å. Atoms tagged 0 stayed where the potentials put them, and those tagged 2 moved as one body. A threshold shift is the vacuum step of a blank, which is the same stack with a layer of HfO₂, less this stack's. The learned potential is poor for open 4f shells, so it melted Lu in place of Yb, and only the DFT relaxation tells the two apart. There Yb is trivalent, with its 4f electrons held in the core, so their levels are left out of the gap. Our DFT code has no PAW file of Eu, Gd or Yb with 4f in the core, so VASP calculated these cells. The undoped ones are our DFT code's.", "check_against_measurements": "This method missed its check: for six elements, differences between mean shifts were 0.32 V off, where 0.25 was allowed and predicting no change gives 0.44. That supports a large change's direction, and not its size. The other quantities are unchecked. No measured shift was compared for Mo. No measured shift was compared for Yb.", "limits": "There is no silicon channel, gate metal or fixed charge, and the layer was put at the interface by hand. The potentials have no explicit long-range electrostatics. PET-MAD's energies favour large dipoles more than r²SCAN's do, so it probably exaggerates differences between layers. The slab's free faces can set its gap. The melt's height is fixed by an assumed volume for each oxide, which the added thickness mostly repeats.", "note": "This is one small glass. Its step scatters from glass to glass by 0.6 to 1.2 V, depending on the layer, so only the mean of many is a prediction. A state's shares are of its weight inside VASP's PAW spheres, and another division would give other shares.", "zero_of_the_shifts": "The blank only adds HfO₂ to HfO₂, which should shift nothing, yet its vacuum step lies 0.26 ± 0.05 V from that of the stack with no layer, for an unknown cause. So the zero of these shifts is unsure by about that much, and those from the blank were mostly more negative than the measured ones. This layer's mean shift is negative from the blank and positive from the stack with no layer, so the calculation doesn't show which way it moves a threshold.", "threshold_shift_of_all_cells_V": {"mean": -0.118, "standard_error": 0.078, "cells": 128, "mean_from_the_stack_with_no_layer": 0.147}, "r2SCAN": {"vacuum_step_hafnia_less_silica_eV": -1.773, "slab_gap_eV": 3.152, "highest_filled_state_shares": {"O": 0.95, "Si": 0.0, "Hf": 0.05, "Yb": 0.0, "Mo": 0.0}, "lowest_empty_state_shares": {"O": 0.27, "Si": 0.0, "Hf": 0.02, "Yb": 0.04, "Mo": 0.67}, "threshold_shift_V": 0.077, "largest_force_left_eV_per_angstrom": 0.65, "dopants": {"Mo": {"effective_coordination_number": 3.85, "oxygen_bond_angstrom": 1.785, "share_of_its_oxygens_on_Si": 0.0, "share_of_its_oxygens_on_Hf": 0.38}, "Yb": {"effective_coordination_number": 4.76, "oxygen_bond_angstrom": 2.185, "share_of_its_oxygens_on_Si": 0.12, "share_of_its_oxygens_on_Hf": 0.47}}, "Si_O_Si_bridges": 47, "oxygens_on_one_Si": 2, "O_O_bonds": 0}, "structure_from_the_learned_potentials": {"cell_angstrom": [10.5, 10.5, 30.0], "elements": "O O O O O Si Si O O O O O O O Si O O Si O O O Si Si Si Si O O Si O O O Si O Si O O O O O O O Si O O O Si O Si O O Si Si O O Si O Si O O Si Si O O O Si O Si O O Si O Si O O O O Hf Hf O Hf Hf O O O O O O O O Hf O O Hf Hf O Hf O Hf Hf O O O Hf O Hf Hf O Hf O Hf O O O O Hf O Hf Hf O Hf O Hf O Hf O O O O O O O O O O O O O O O Hf Hf Hf O O Yb O O Yb O O Mo Yb O O Mo O O O O O O O O O Yb Mo Mo O O O", "tags": "00010000110000011110000101110100111110010010011010111110110100111001111021121221221111122221212221111121122211212212122211121112221211222121211211111111111111111111111111", "positions_angstrom": [[8.595, 2.858, 5.236], [7.49, 2.323, 7.546], [4.572, 2.184, 7.831], [4.881, 6.382, 11.783], [8.938, 7.068, 8.488], [7.246, 3.088, 6.137], [4.482, 1.883, 6.242], [7.182, 4.684, 6.42], [7.92, 3.212, 11.822], [4.925, 0.112, 9.361], [0.291, 10.341, 7.901], [3.583, 8.041, 5.784], [9.866, 8.601, 6.195], [5.073, 6.066, 6.349], [10.054, 2.414, 5.838], [10.223, 4.713, 11.629], [2.164, 5.989, 12.024], [4.951, 1.724, 9.326], [3.81, 2.29, 10.322], [5.875, 2.416, 5.558], [7.478, 7.368, 6.386], [3.532, 6.531, 6.388], [8.811, 2.454, 8.469], [5.528, 7.821, 11.24], [6.568, 6.095, 6.923], [8.957, 3.707, 9.447], [2.551, 10.074, 10.49], [3.892, 2.409, 11.943], [2.935, 6.519, 7.909], [3.47, 5.01, 9.948], [10.207, 0.818, 5.5], [3.209, 9.513, 6.372], [3.678, 3.966, 12.358], [10.059, 8.934, 11.748], [0.692, 9.963, 12.347], [2.783, 1.331, 12.484], [9.009, 1.144, 9.385], [2.65, 5.409, 5.575], [6.499, 6.269, 8.544], [6.37, 2.189, 9.983], [4.184, 0.282, 5.997], [2.167, 3.931, 6.116], [1.027, 5.803, 9.653], [8.343, 9.506, 8.013], [10.048, 2.59, 7.449], [7.689, 6.724, 9.536], [5.425, 2.105, 12.426], [9.527, 10.202, 8.911], [8.046, 5.674, 10.695], [0.786, 3.398, 5.412], [3.605, 5.374, 11.535], [2.3, 10.284, 12.095], [9.849, 9.33, 10.199], [4.354, 8.261, 10.201], [0.716, 5.978, 11.258], [2.064, 4.099, 7.75], [3.712, 9.549, 9.481], [3.04, 9.262, 13.082], [1.741, 9.798, 5.776], [8.8, 4.273, 10.949], [8.673, 8.107, 7.219], [3.147, 9.31, 7.974], [0.044, 7.379, 11.689], [5.967, 8.823, 12.445], [7.269, 9.759, 12.872], [3.262, 2.797, 5.711], [2.335, 5.307, 8.821], [6.936, 7.858, 10.397], [7.409, 0.57, 11.89], [6.813, 2.022, 11.561], [8.701, 8.993, 12.615], [0.245, 10.005, 6.311], [3.892, 2.719, 24.697], [4.974, 2.638, 21.023], [7.406, 4.506, 19.153], [1.45, 2.718, 24.758], [8.846, 0.961, 20.633], [2.6, 4.468, 24.332], [9.1, 7.968, 22.743], [0.963, 9.66, 19.416], [0.011, 6.217, 23.233], [9.141, 9.723, 24.693], [2.454, 6.119, 20.814], [0.492, 9.517, 17.289], [6.052, 9.675, 17.281], [4.985, 9.793, 20.899], [10.354, 0.966, 19.291], [9.14, 2.722, 24.696], [6.699, 2.72, 24.75], [2.599, 0.968, 24.331], [6.38, 0.97, 22.932], [7.677, 6.22, 20.959], [7.846, 4.469, 24.324], [3.566, 4.417, 20.544], [1.45, 9.716, 24.756], [0.013, 2.72, 23.227], [9.102, 0.976, 22.74], [0.784, 2.832, 19.314], [3.581, 0.914, 20.571], [7.736, 9.751, 20.848], [2.116, 7.945, 19.129], [2.444, 0.523, 18.824], [2.599, 7.966, 24.333], [3.186, 6.928, 15.853], [0.919, 6.231, 19.416], [5.261, 6.22, 23.223], [6.376, 4.47, 22.933], [7.846, 7.969, 24.325], [0.588, 6.358, 17.304], [6.293, 2.766, 19.349], [3.852, 0.97, 22.746], [7.318, 7.932, 19.183], [6.7, 6.22, 24.749], [3.893, 9.722, 24.703], [8.788, 7.961, 20.668], [3.851, 7.974, 22.746], [3.511, 7.938, 20.629], [7.849, 0.97, 24.323], [1.128, 0.969, 22.942], [0.015, 9.717, 23.226], [10.224, 6.297, 21.111], [8.773, 4.487, 20.7], [2.44, 2.669, 20.541], [5.262, 2.72, 23.224], [10.074, 7.938, 19.081], [10.175, 4.54, 19.294], [10.226, 2.756, 21.089], [1.126, 4.47, 22.946], [1.452, 6.217, 24.764], [3.895, 6.22, 24.7], [10.233, 9.644, 21.088], [6.7, 9.72, 24.751], [4.788, 7.9, 19.013], [2.433, 9.716, 20.946], [9.097, 4.476, 22.741], [3.848, 4.474, 22.743], [9.141, 6.219, 24.705], [4.768, 1.219, 18.79], [1.128, 7.964, 22.944], [6.33, 9.69, 19.306], [5.261, 9.721, 23.227], [6.248, 6.178, 19.449], [7.708, 2.684, 20.843], [6.377, 7.971, 22.934], [7.006, 0.777, 16.113], [4.929, 4.442, 19.116], [6.026, 6.17, 17.211], [4.806, 7.97, 16.919], [8.701, 2.11, 15.365], [0.302, 7.948, 15.088], [9.626, 3.487, 16.015], [2.315, 8.547, 14.849], [7.072, 10.186, 14.399], [0.559, 4.237, 15.2], [5.938, 4.478, 16.378], [6.382, 4.528, 14.76], [3.273, 9.709, 16.433], [8.539, 8.115, 16.67], [4.963, 6.24, 21.055], [7.403, 0.962, 18.984], [2.138, 4.565, 18.711], [6.511, 2.914, 17.179], [4.906, 1.316, 16.023], [8.489, 4.708, 16.47], [2.177, 5.05, 16.446], [3.622, 0.894, 17.145], [10.222, 7.978, 16.784], [10.452, 2.802, 17.43], [4.193, 4.277, 16.27], [2.501, 2.102, 16.72]]}, "structure_after_r2SCAN": {"cell_angstrom": [10.5, 10.5, 30.0], "elements": "O O O O O Si Si O O O O O O O Si O O Si O O O Si Si Si Si O O Si O O O Si O Si O O O O O O O Si O O O Si O Si O O Si Si O O Si O Si O O Si Si O O O Si O Si O O Si O Si O O O O Hf Hf O Hf Hf O O O O O O O O Hf O O Hf Hf O Hf O Hf Hf O O O Hf O Hf Hf O Hf O Hf O O O O Hf O Hf Hf O Hf O Hf O Hf O O O O O O O O O O O O O O O Hf Hf Hf O O Yb O O Yb O O Mo Yb O O Mo O O O O O O O O O Yb Mo Mo O O O", "tags": "00010000110000011110000101110100111110010010011010111110110100111001111021121221221111122221212221111121122211212212122211121112221211222121211211111111111111111111111111", "positions_angstrom": [[8.595, 2.858, 5.236], [7.49, 2.323, 7.546], [4.572, 2.184, 7.831], [4.902, 6.375, 11.764], [8.938, 7.068, 8.488], [7.246, 3.088, 6.137], [4.482, 1.883, 6.242], [7.182, 4.684, 6.42], [7.937, 3.187, 11.804], [4.926, 0.12, 9.382], [0.291, 10.341, 7.901], [3.583, 8.041, 5.784], [9.866, 8.601, 6.195], [5.073, 6.066, 6.349], [10.054, 2.414, 5.838], [10.223, 4.713, 11.619], [2.184, 5.981, 12.001], [4.947, 1.733, 9.322], [3.81, 2.304, 10.319], [5.875, 2.416, 5.558], [7.478, 7.368, 6.386], [3.532, 6.531, 6.388], [8.811, 2.454, 8.469], [5.538, 7.81, 11.212], [6.568, 6.095, 6.923], [8.948, 3.715, 9.438], [2.549, 10.086, 10.482], [3.904, 2.417, 11.937], [2.935, 6.519, 7.909], [3.48, 5.004, 9.935], [10.207, 0.818, 5.5], [3.209, 9.513, 6.372], [3.709, 3.976, 12.356], [10.109, 8.923, 11.73], [0.735, 9.931, 12.392], [2.783, 1.356, 12.478], [9.005, 1.144, 9.384], [2.65, 5.409, 5.575], [6.499, 6.269, 8.544], [6.369, 2.21, 9.962], [4.184, 0.282, 5.997], [2.167, 3.931, 6.116], [1.027, 5.791, 9.647], [8.343, 9.506, 8.013], [10.048, 2.59, 7.449], [7.692, 6.718, 9.532], [5.441, 2.093, 12.399], [9.527, 10.202, 8.911], [8.031, 5.669, 10.699], [0.786, 3.398, 5.412], [3.626, 5.372, 11.514], [2.332, 10.303, 12.086], [9.898, 9.36, 10.2], [4.354, 8.263, 10.194], [0.73, 5.963, 11.249], [2.064, 4.099, 7.75], [3.711, 9.555, 9.476], [3.118, 9.308, 13.06], [1.741, 9.798, 5.776], [8.798, 4.272, 10.941], [8.673, 8.107, 7.219], [3.147, 9.31, 7.974], [0.082, 7.378, 11.638], [5.989, 8.79, 12.432], [7.308, 9.728, 12.782], [3.262, 2.797, 5.711], [2.335, 5.307, 8.821], [6.947, 7.875, 10.373], [7.406, 0.543, 11.814], [6.826, 2.011, 11.524], [8.731, 8.958, 12.556], [0.245, 10.005, 6.311], [3.993, 2.695, 24.188], [5.103, 2.637, 20.548], [7.565, 4.498, 18.683], [1.552, 2.694, 24.249], [8.945, 0.94, 20.136], [2.701, 4.444, 23.823], [9.201, 7.944, 22.234], [1.09, 9.671, 18.866], [0.113, 6.193, 22.724], [9.242, 9.699, 24.185], [2.589, 6.122, 20.359], [0.766, 9.307, 16.689], [6.159, 9.711, 16.929], [5.083, 9.789, 20.443], [10.338, 0.904, 18.706], [9.241, 2.698, 24.187], [6.8, 2.696, 24.242], [2.7, 0.944, 23.822], [6.481, 0.946, 22.424], [7.827, 6.194, 20.468], [7.947, 4.446, 23.816], [3.696, 4.437, 20.05], [1.552, 9.692, 24.247], [0.114, 2.696, 22.718], [9.204, 0.952, 22.231], [0.976, 2.682, 18.865], [3.666, 0.965, 20.102], [7.873, 9.727, 20.383], [2.221, 7.924, 18.668], [2.366, 0.825, 18.395], [2.7, 7.943, 23.824], [3.221, 7.008, 15.6], [1.072, 6.174, 18.964], [5.362, 6.196, 22.714], [6.477, 4.446, 22.425], [7.948, 7.945, 23.816], [0.692, 6.189, 16.9], [6.424, 2.787, 18.904], [3.953, 0.946, 22.237], [7.452, 7.917, 18.736], [6.801, 6.196, 24.24], [3.994, 9.698, 24.194], [8.932, 7.936, 20.174], [3.952, 7.95, 22.238], [3.628, 7.938, 20.122], [7.95, 0.946, 23.814], [1.229, 0.945, 22.433], [0.116, 9.694, 22.718], [10.345, 6.289, 20.617], [8.926, 4.456, 20.202], [2.563, 2.714, 20.189], [5.363, 2.696, 22.716], [10.197, 7.9, 18.573], [10.399, 4.443, 18.901], [10.35, 2.624, 20.597], [1.227, 4.446, 22.437], [1.554, 6.193, 24.255], [3.996, 6.196, 24.191], [10.381, 9.62, 20.553], [6.801, 9.697, 24.242], [4.931, 7.892, 18.54], [2.569, 9.74, 20.341], [9.198, 4.452, 22.232], [3.95, 4.45, 22.234], [9.242, 6.195, 24.196], [4.828, 1.286, 18.351], [1.229, 7.94, 22.436], [6.44, 9.629, 18.906], [5.362, 9.697, 22.719], [6.4, 6.163, 18.99], [7.84, 2.672, 20.359], [6.478, 7.947, 22.426], [7.224, 0.839, 15.922], [5.098, 4.443, 18.647], [6.223, 6.204, 16.772], [5.01, 7.989, 16.415], [8.927, 2.107, 15.004], [0.303, 7.634, 14.678], [9.863, 3.512, 15.571], [2.219, 8.65, 14.758], [7.173, 10.143, 14.306], [0.742, 4.273, 14.69], [6.185, 4.531, 15.911], [6.671, 4.65, 14.304], [3.443, 9.779, 16.18], [8.586, 8.021, 16.3], [5.089, 6.23, 20.563], [7.474, 0.945, 18.513], [2.358, 4.546, 18.293], [6.678, 2.94, 16.754], [5.122, 1.36, 15.598], [8.708, 4.71, 16.07], [2.374, 4.974, 16.036], [3.8, 1.017, 16.683], [10.266, 7.776, 16.37], [10.792, 2.876, 16.95], [4.442, 4.348, 15.748], [2.715, 2.229, 16.141]]}, "run_times": ["melt and quench of 2 cells with the learned potential PET-MAD, 64 runs (170 atoms): 2,215 to 4,688 s each on 4 vCPUs (AMD EPYC, Intel Xeon).", "r²SCAN relaxation in VASP, 128 runs (170 atoms): 1,305 to 7,396 s each on 16 vCPUs (AMD EPYC, Intel Xeon).", "HSE06 single point in VASP, 4 runs (170 atoms): 1,923 to 3,424 s each on 16 vCPUs (AMD EPYC, Intel Xeon)."]}